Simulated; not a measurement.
{"formula": "Zn4SeS3", "space_group": "P-43m", "property": "a dopant's or impurity's charge states, levels and formation energy", "of": {"defect": "Sr on Zn's site"}, "series": ["Guests on Zn's site in Zn4SeS3 (P-43m)", "Sr on Zn's site in different crystals"], "results": {"r²SCAN": {"method": {"name": "r²SCAN supercell at one k-point, searched from several starting structures in PBEsol, corrected for its size, and set against HSE06's band edges, with the energies of the states that are stable or nearly so from a larger supercell of 96 atoms", "program": "VASP 6.6.1 for the supercells and the alignment of the band edges, and our DFT code for the host's permittivities, gap in HSE06 and competing phases, with our own scripts for the search, the relaxations and the size correction", "known_error": "As it's run here, against 16 measured levels of s and p elements on a site (12 in Si or Ge), this method was 0.09 eV off on average, or 7% of the gap (34% at worst), where guessing mid-gap is 31% off. That passed our mark. It gave no value for 2 more. The tests of the method as it's run here weren't blind: the calculation, and our rules for which values count, were refined after results on those cases had been seen, though nothing was fitted to them. Formation energies were checked only for 8 interstitial 3d metals in Si, and were 0.43 eV (16%) from measured ones on average, and mostly too low.", "formation_energies": "They are VASP's, all raised by 0.02 eV, which is our DFT code's difference from it on single points at a charge of 0, each with its own elements. That is because VASP's PAW files here are lighter."}, "values": {"host_band_gap_in_HSE06_eV": 3.03, "stable_charges": [0], "transition_levels": [], "formation_energy_with_fermi_level_at_valence_band_top_eV": {"+2": 2.39, "0": 1.87, "-1": 5.79}, "formation_energy_with_fermi_level_in_mid_gap_eV": 1.87, "growth_for_these_energies": {"favours_the_defect": "most", "chemical_potentials_from_elements_at_0_K_eV": {"Sr": -4.72, "Zn": -1.7}, "in_equilibrium_with": ["the phases into which the crystal would decompose, in its place", "solid ZnSe from the Materials Project", "solid SrSe from the Materials Project"]}}, "bader_charges": {"method": "Bader's partition of r²SCAN's density in our DFT code, on VASP's structures and spins, in units of e. They are usually much smaller than formal charges.", "by_the_cell's_charge": {"0": {"guest": 1.5, "atom_that_it_replaces": 0.93, "nearest_neighbours": [{"element": "Se", "count": 1, "mean_charge": -0.97, "in_the_perfect_crystal": -0.84}, {"element": "S", "count": 3, "mean_charge": -1.09, "in_the_perfect_crystal": -0.97}]}}}, "second_code": {"method": "Our DFT code repeated the stable states in r²SCAN as single points on VASP's structures and spins, with its own PAW files and its own energies of the elements. It then searched each for a lower electronic state, with the spin free and the atoms held. The structures, the band edges, any change in a larger supercell and any hydrogen-like estimate are taken from the first calculation, so those aren't checked.", "formation_energy_from_the_elements_in_mid_gap": {"VASP_eV": -1.17, "dft_eV": -1.14, "difference_as_percent": 2.0}, "search_by_charge": {"0": "It found no state more than 0.05 eV lower."}}}, "HSE06": {"method": {"name": "HSE06 supercell at one k-point, with the atoms relaxed from where r²SCAN left them after a search in PBEsol, and corrected for its size, with r²SCAN's changes of energy in a larger supercell of 96 atoms", "program": "Our DFT code, after the semilocal runs in VASP 6.6.1, with our own scripts for the search, the relaxations and the size correction", "known_error": "As it's run here, against 18 measured levels of s and p elements on a site (13 in Si or Ge), this method was 0.08 eV off on average, or 9% of the gap (36% at worst), and mostly too high, where guessing mid-gap is 32% off. That passed our mark. The tests of the method as it's run here weren't blind: the calculation, and our rules for which values count, were refined after results on those cases had been seen, though nothing was fitted to them."}, "values": {"host_band_gap_eV": 3.03, "stable_charges": [0], "transition_levels": []}}, "DD-RSH-CAM": {"method": {"name": "DD-RSH-CAM supercell at one k-point, with the atoms relaxed from where r²SCAN left them after a search in PBEsol, and corrected for its size, with r²SCAN's changes of energy in a larger supercell of 96 atoms", "program": "Our DFT code, after the semilocal runs in VASP 6.6.1, with our own scripts for the search, the relaxations and the size correction", "known_error": "As it's run here, against 16 measured levels of s and p elements on a site (13 in Si or Ge), this method was 0.10 eV off on average, or 10% of the gap (42% at worst), and mostly too high, where guessing mid-gap is 31% off. That passed our mark. It gave no value for 2 more. The tests of the method as it's run here weren't blind: the calculation, and our rules for which values count, were refined after results on those cases had been seen, though nothing was fitted to them."}, "values": {"host_band_gap_eV": 3.71, "stable_charges": [2, 0], "further_charges_may_be_stable": true, "transition_levels": [{"charges": "+2/0", "above_valence_band_eV": 0.17, "below_conduction_band_eV": 3.54}]}}}, "agreement": "The functionals r²SCAN, HSE06 and DD-RSH-CAM disagree on whether this defect can turn positive (a donor level): in r²SCAN and HSE06 it is stable at a charge of 0; in DD-RSH-CAM at +2 and 0. A level counts here however deep it is, and needn't dope the crystal. Further charges may be stable in DD-RSH-CAM. No level has a value in two of them. These results aren't independent: the hybrids start from r²SCAN's structures and spins, or from each other's, and try no other charge, and r²SCAN takes HSE06's band edges.", "formation_energy_from_the_elements_in_mid_gap": {"about": "The guest comes from its element at 0 K, and any atom that it replaces returns to its own, so no compound limits their chemical potentials. The Fermi level is in the middle of HSE06's gap, and each method has its own lowest charge there. The elements have r²SCAN's structures and magnetic orders in each method, but for weak moments and moves worth under 0.05 eV, and any change that r²SCAN found in a larger supercell is added in each. Unless it's noted otherwise, the r²SCAN and rev-vdW-DF2 values are VASP's, shifted by our DFT code's difference from it on single points in r²SCAN. The HSE06 value comes from the same code and supercells as its levels, with no dispersion forces. The rev-vdW-DF2 value comes from single points in VASP on r²SCAN's structures and spins, at each charge within 0.5 eV of the lowest in r²SCAN. HSE06's and rev-vdW-DF2's formation energies haven't been checked against measurements.", "r²SCAN": {"program": "VASP, shifted towards our DFT code", "charge": 0, "energy_eV": -1.14}, "HSE06": {"program": "our DFT code", "charge": 0, "energy_eV": -0.87, "by_charge_with_fermi_level_at_valence_band_top_eV": {"0": -0.87}}, "rev-vdW-DF2": {"program": "VASP, shifted towards our DFT code", "charge": 0, "energy_eV": -1.0}, "agreement": {"on_the_sign": "they agree", "spread_eV": 0.27, "spread_as_percent_of_the_mean_size": 27}}, "explaining_quantities": {"about": "These are for the first supercell, and the charges that came out stable, except those whose energy is only an estimate. Each functional relaxes from the last one's structure, and stops once it's predicted to gain under 8 meV more (16 in r²SCAN, after its first step), so distances may be a few hundredths of an Å off its own minimum, or still the last one's. One k-point can split bonds that should be equal, by as much as 6% for a soft centre in a narrow gap, and so a splitting of that size doesn't show a real distortion. A guest's move off its site may be false too. Orbitals are Kohn–Sham ones at the supercell's one k-point, which misses the band edges, and count from that functional's own valence-band top with no correction for the cell's charge, so they aren't transition levels. The nearest atoms needn't all be bonded.", "host_band_edges_on_r²SCAN's_structure_with_the_mean_potentials_aligned": {"r²SCAN": {"valence_band_top_eV": 0.0, "conduction_band_bottom_eV": 2.4}, "HSE06": {"valence_band_top_eV": -0.42, "conduction_band_bottom_eV": 2.62}}, "host_static_permittivity_in_r²SCAN_principal_values": [8.8, 8.8, 8.8], "r²SCAN": {"moments_and_shares": "within VASP's atomic spheres", "nearest_atoms_of_the_replaced_atom_Å": {"S": [2.34, 2.34, 2.34], "Se": [2.42]}, "by_charge": {"0": {"no_atom_moved_in_this_functional": true, "nearest_atoms_Å": {"S": [2.74, 2.74, 2.75], "Se": [2.84]}, "guest_off_its_site_Å": 0.16, "largest_move_of_a_host_atom_Å": 0.47, "the_cell's_moment_μB": 0, "highest_filled_orbital": {"eV": -0.32, "percent_on_the_guest": 3}, "lowest_empty_orbital": {"eV": 3.69, "percent_on_the_guest": 6}}}}, "HSE06": {"moments_and_shares": "Hirshfeld's and Voronoi's, in our DFT code", "nearest_atoms_of_the_replaced_atom_Å": {"S": [2.34, 2.34, 2.34], "Se": [2.42]}, "by_charge": {"0": {"nearest_atoms_Å": {"S": [2.72, 2.72, 2.72], "Se": [2.82]}, "guest_off_its_site_Å": 0.16, "largest_move_of_a_host_atom_Å": 0.45, "the_cell's_moment_μB": 0, "highest_filled_orbital": {"eV": -0.35, "percent_on_the_guest": 2}, "lowest_empty_orbital": {"eV": 4.38, "percent_on_the_guest": 5}}}}, "DD-RSH-CAM": {"moments_and_shares": "Hirshfeld's and Voronoi's, in our DFT code", "nearest_atoms_of_the_replaced_atom_Å": {"S": [2.34, 2.34, 2.34], "Se": [2.42]}, "by_charge": {"+2": {"nearest_atoms_Å": {"S": [2.74, 2.76, 2.76, 3.15, 3.17], "Zn": [3.11, 3.18, 3.18], "Se": [3.18]}, "guest_off_its_site_Å": 1.52, "largest_move_of_a_host_atom_Å": 1.04, "the_cell's_moment_μB": 0, "highest_filled_orbital": {"eV": -0.35, "percent_on_the_guest": 2}, "lowest_empty_orbital": {"eV": 3.48, "percent_on_the_guest": 1}}, "0": {"nearest_atoms_Å": {"S": [2.71, 2.72, 2.72], "Se": [2.84]}, "guest_off_its_site_Å": 0.18, "largest_move_of_a_host_atom_Å": 0.45, "the_cell's_moment_μB": 0, "highest_filled_orbital": {"eV": -0.31, "percent_on_the_guest": 2}, "lowest_empty_orbital": {"eV": 5.0, "percent_on_the_guest": 6}}}}}, "structure": {"host": {"relaxed_in": "r²SCAN", "relaxed_by": "our DFT code", "cell": {"a": 5.459}, "sites": [["Zn", "4e", 0.2564, 0.2564, 0.2564], ["Se", "1a", 0, 0, 0], ["S", "3c", 0, 0.5, 0.5]], "starting_structure": "an ordered model of a disordered alloy, made by putting other elements into a structure from the Materials Project or the Crystallography Open Database and relaxing it with the learned potential PET-OMat"}, "defect_in_r²SCAN": {"supercell_vectors_Å": [[-5.459, -5.459, 5.459], [-5.459, 5.459, 5.459], [-5.459, 0.0, -10.918]], "the_16_nearest_atoms_from_the_guest_by_charge_Å": {"0": [["S", 1.48, -1.75, 1.5], ["S", 1.44, 1.54, -1.76], ["S", -1.76, 1.52, 1.46], ["Se", -1.66, -1.61, -1.65], ["Zn", 2.62, -0.09, 2.65], ["Zn", 2.62, 2.68, -0.12], ["Zn", -0.14, 2.68, 2.64], ["Zn", 2.61, -0.05, -2.95], ["Zn", 2.62, -2.97, -0.08], ["Zn", -2.99, -0.06, 2.6], ["Zn", -0.1, -2.97, 2.65], ["Zn", -0.12, 2.69, -2.99], ["Zn", -3.0, 2.68, -0.1], ["Zn", -0.12, -2.91, -2.93], ["Zn", -2.95, -2.91, -0.11], ["Zn", -2.96, -0.06, -2.94]]}}}, "notes": {"on all the methods": ["Charges from +4 to −2 were calculated, in a supercell of 48 atoms whose images lie 9.5 Å apart. There, at one mean-value k-point, away from Γ, VASP relaxed 37 defect structures with PBEsol, and then, with r²SCAN, the best at each charge that the defect held. A relaxation stops, often at its first step in the second functional, once it is predicted to gain under 4 meV more in the first or 8 meV in the second (16 after its first step), and that gain is counted. One that runs out of steps may have up to 50 meV left. The size correction (after Kumagai and Oba) uses a static permittivity of 8.8. Of the structures in PBEsol, 4 began from random distortions, at a charge of 0. Where PBEsol left other forms near the best there, the lowest few were relaxed in r²SCAN too. Last, three in PBEsol began from the best structure of a nearby charge. That stage found no clearly lower state that is counted.", "An electron that might trap itself beside it wasn't sought.", "Only the nearest neighbours are listed, so longer bonds may be left out.", "Every value leaves out spin–orbit coupling, which in r²SCAN narrows the host's gap by 0.05 eV (2%).", "The host was relaxed with its symmetry kept. On a coarser k-mesh that both codes took, VASP's gap with the supercell's PAW files differs from our DFT code's in HSE06 by −0.020 eV (−0.7%), and in DD-RSH-CAM by −0.018 eV (−0.5%).", "DD-RSH-CAM's share of exact exchange comes from the electronic permittivity in r²SCAN, and wasn't made self-consistent. Fitted to the screening in the random-phase approximation on r²SCAN's bands, its inverse range is 1.28 Å⁻¹.", "The search can still miss a lower structure. In 91 settled defects of a random sample, twelve further random starting structures at each charge that they held lowered the least energy at some Fermi level by over 0.1 eV in 11, in r²SCAN's first supercell. The median of those falls was 0.4 eV (17% of the gap), and the largest 1.9 eV. Counting unstable charges too, 27 of 424 states fell by over 0.1 eV. This record's values include no such further random structures.", "To scale any error here, 0.1 eV is 3.3% of this crystal's gap in HSE06. The tests and other runs of ours that the methods' notes cite mostly used earlier builds of the programs."], "on r²SCAN": ["Aligned by the mean electrostatic potential, HSE06's valence-band top lies 0.42 eV below r²SCAN's, and its conduction-band bottom 0.22 eV above r²SCAN's, whose gap is 2.40 eV with the supercell's settings. Unless it is said below, a deep level stays put while those edges move, so its depth changes by that edge's shift.", "With r²SCAN, VASP also relaxed the states that are stable or nearly so in a larger supercell, of 96 atoms whose images lie 13.4 Å apart, and corrected them likewise. That changed their energies by +0.07 eV at +1 with the hole trapped and 0.00 eV at 0. In the larger cell the hole gains nothing by trapping itself. The results include those changes, while the structures are the first cell's. Any other charge takes the change of the nearest one that was repeated without a trapped carrier. Counting from the valence-band top, the first cell alone gave (+1/0) at 0.01 eV.", "The defect is neutral at every Fermi level, with no level in the gap. No positive state was found to be stable in the gap (though the crossing (+2/0) lies only 0.26 eV inside the valence band).", "At a charge of 0, it has 3 S at 2.74 Å and 1 Se at 2.84 Å, where Zn had 3 S at 2.34 Å and 1 Se at 2.42 Å.", "At a charge of +2 it or the atoms near it can rearrange, but the best such structure that was found misses being stable by 0.52 eV where it comes nearest: it has 5 S at 2.75 to 3.22 Å, 3 Zn at 3.10 to 3.18 Å and 1 Se at 3.21 Å, where Zn had 3 S at 2.34 Å and 1 Se at 2.42 Å, and lies 1.5 Å off the site, and one S atom has moved 1.0 Å off its site, and one S and one Se have formed a bond of 2.27 Å.", "These energies put the crystal 8 meV per atom above its competing phases of other formulas, which is within the functional's error, so it is taken as level with them, which narrows the chemical potentials' range or fixes them.", "With the Fermi level at the valence-band top, the formation energy is 3.45 eV at a charge of +3 and 9.01 eV at −2. By these runs those charges are never stable, and in a larger cell the defect may not keep them.", "The supercell's shape and volume were held, and the strain around this Sr reaches its images, so the formation energies may be too high or too low.", "HSE06 often makes so wide a gap too narrow, by a few tenths of an eV or, in the widest, by over 2 eV, so levels may lie further from one edge or both than is given, and one just inside the true gap may be missed. The edges' error also passes into the formation energies of charged states, and of those with a shallow or localised carrier.", "The chemical potentials rest on energies at 0 K in r²SCAN, by our DFT code, of the elements, the host and any competing phases, each relaxed within its symmetry and searched for lower magnetic states in small cells. Those phases were picked from lists of known and predicted crystals by earlier calculations and learned potentials' estimates, so one may have been missed. Unmeasured cells that seem to be only the host with a little of the guest weren't counted.", "The formation energy depends only on the difference between the two chemical potentials, and other pairs may give the same."], "on HSE06": ["Our DFT code then relaxed the perfect cell and six of the defect's structures in HSE06, on the same lattice. The perfect cell's atoms hardly moved. The valence-band top and the gap of 3.03 eV are HSE06's by our DFT code for the crystal's own cell, whose atoms were relaxed likewise, but on a k-mesh and with its symmetry kept. That hardly changed the gap.", "At each structure's end our DFT code searched for a lower electronic state, with the net spin free. The atoms were held in that search, so it can miss a state that is lower only once they have moved. For the states that count it found none more than 0.03 eV lower.", "With r²SCAN, VASP also relaxed the states that are stable or nearly so in a larger supercell, of 96 atoms whose images lie 13.4 Å apart, and corrected them likewise. That changed their energies by +0.07 eV at +1 and 0.00 eV at 0. In the larger cell the hole gains nothing by trapping itself. HSE06 wasn't run in that cell, and its energies at those charges are given the same changes. Any other charge takes the change of the nearest one that was repeated without a trapped carrier. Where its own hole is spread and not trapped, that state takes the change of the one without it.", "The defect is neutral at every Fermi level, with no level found in the gap. No positive state was found to be stable in the gap (though the crossing (+1/0) lies only 0.26 eV inside the valence band). No negative state was found to be stable in the gap.", "Counting from the valence-band top, the study from r²SCAN's energies, in the same gap, has no level in the gap.", "At a charge of 0, it has 3 S at 2.72 Å and 1 Se at 2.82 Å, where Zn had 3 S at 2.34 Å and 1 Se at 2.42 Å.", "At a charge of +2 it can rearrange, but the best such structure that was found misses being stable by 0.40 eV where it comes nearest: it has 5 S at 2.75 to 3.20 Å, 3 Zn at 3.10 to 3.19 Å and 1 Se at 3.20 Å, where Zn had 3 S at 2.34 Å and 1 Se at 2.42 Å, and lies 1.5 Å off the site, and one S atom has moved 1.0 Å off its site, and one S and one Se have formed a bond of 2.24 Å.", "The defect's own relaxation in HSE06 gained 0.07 eV at +3, 0.01 eV at +2, 0.02 eV at +1, 0.00 eV at 0, 0.02 eV at −1 and 0.02 eV at −2.", "HSE06 often makes so wide a gap too narrow, by a few tenths of an eV or, in the widest, by over 2 eV, so levels may lie further from one edge or both than is given, and one just inside the true gap may be missed."], "on DD-RSH-CAM": ["Our DFT code then relaxed the perfect cell and six of the defect's structures in DD-RSH-CAM, on the same lattice. The perfect cell's atoms hardly moved. The valence-band top and the gap of 3.71 eV are DD-RSH-CAM's by our DFT code for the crystal's own cell, whose atoms were relaxed likewise, but on a k-mesh and with its symmetry kept. That widened the gap by 0.01 eV. DD-RSH-CAM's share of exact exchange falls from 100% at short range to 18% at long range, which is the inverse of the crystal's electronic permittivity, and is half way between at 0.4 Å.", "At each structure's end our DFT code searched for a lower electronic state, with the net spin free. The atoms were held in that search, so it can miss a state that is lower only once they have moved. For the states that count it found none more than 0.03 eV lower.", "With r²SCAN, VASP also relaxed the states that are stable or nearly so in a larger supercell, of 96 atoms whose images lie 13.4 Å apart, and corrected them likewise. That changed their energies by +0.07 eV at +1 and 0.00 eV at 0. In the larger cell the hole gains nothing by trapping itself. DD-RSH-CAM wasn't run in that cell, and its energies at those charges are given the same changes. Any other charge takes the change of the nearest one that was repeated without a trapped carrier. Where its own hole is spread and not trapped, that state takes the change of the one without it.", "As the Fermi level rises through the gap, the defect's charge goes from +2 to 0. (+2/0) lies 0.17 eV above the valence-band top and 3.54 eV below the conduction-band bottom. It takes more than one electron at once, but there the charge +1 lies 0.09 eV higher, so near that a negative U isn't shown. No negative state was found to be stable in the gap.", "Counting from the valence-band top, the study from r²SCAN's energies, in HSE06's gap of 3.0 eV, has no level in the gap.", "At a charge of 0, it has 3 S at 2.72 Å and 1 Se at 2.84 Å, where Zn had 3 S at 2.34 Å and 1 Se at 2.42 Å. At a charge of +2, it has 5 S at 2.74 to 3.17 Å, 3 Zn at 3.11 to 3.18 Å and 1 Se at 3.18 Å, where Zn had 3 S at 2.34 Å and 1 Se at 2.42 Å, and lies 1.5 Å off the site, and one Se atom has moved 1.0 Å off its site, and one S and one Se have formed a bond of 2.23 Å.", "The defect's own relaxation in DD-RSH-CAM gained 0.04 eV at +2, 0.05 eV at +1, 0.01 eV at 0, 0.03 eV at −1 and 0.06 eV at −2.", "The following capture's numbers are only for information, and aren't settled, since one of its two states isn't counted as stable. At a charge of +2 the defect can capture an electron from the conduction-band bottom, which frees 3.45 eV. The atoms then move, by 21.2 amu^½ Å in mass-weighted distance, and give 2.60 eV to phonons, so the emission peaks at 0.85 eV. Of that relaxation, 0.12 eV is the correction for the cell's size, mostly for the ions' polarisation beyond it. The motion and its forces are only those within the cell. Any error in DD-RSH-CAM's gap passes into these energies. So this capture's relaxation may include a step from one well to another, which one pair of parabolas doesn't describe, and no phonon energy, Huang–Rhys factor, barrier or width is given. This capture is at the level (+2/+1), 0.26 eV above the valence-band top and 3.45 eV below the conduction-band bottom. That isn't among the levels above, since the state at a charge of +1 misses being stable by 0.09 eV where it comes nearest. In that state, with one unpaired electron and 72% of the atoms' spin on one S and one Se, it has 3 S at 2.75 to 2.82 Å and 1 Se at 2.83 Å, where Zn had 3 S at 2.34 Å and 1 Se at 2.42 Å, and lies 0.4 Å off the site, and one S atom has moved 0.9 Å away from the defect's site.", "That near the valence-band top, and at so high a charge, (+2/0) may not lie in the gap at all, given the error of the correction for the cell's size.", "These further numbers aren't settled. A state at a charge of +3 isn't counted, since in the hybrid even the atoms far from the defect moved a long way. If it is counted, then by DD-RSH-CAM's own states, at +3, +2, +1, 0, −1 and −2, the uncounted state at a charge of +3 misses being stable by 0.49 eV.", "This Sr has no valence electron left to give once the defect's charge is 0, so at +2 the further holes are on the host's atoms."]}, "run_times": ["HSE06 single point, with a search for lower states, in our DFT code (48 atoms): 111 s on 8 vCPUs (AMD EPYC).", "HSE06 relaxation, with a search for lower states, in our DFT code, 7 runs (48 atoms): 55 to 281 s each on 8 vCPUs (AMD EPYC, Intel Xeon).", "HSE06 band edges of the host in our DFT code (8 atoms): 5 s on 16 vCPUs (AMD EPYC).", "HSE06 relaxation of the host's own cell in our DFT code (8 atoms): 12 s on 8 vCPUs (AMD EPYC).", "HSE06 band edges of the host in our DFT code (8 atoms): 9 s on 8 vCPUs (AMD EPYC).", "DD-RSH-CAM single point, with a search for lower states, in our DFT code, 2 runs (48 atoms): 128 to 154 s each on 8 vCPUs (AMD EPYC).", "DD-RSH-CAM relaxation, with a search for lower states, in our DFT code, 8 runs (48 atoms): 63 to 486 s each on 8 vCPUs (AMD EPYC).", "DD-RSH-CAM band edges of the host in our DFT code (8 atoms): 8 s on 16 vCPUs (AMD EPYC).", "DD-RSH-CAM relaxation of the host's own cell in our DFT code (8 atoms): 11 s on 8 vCPUs (AMD EPYC).", "DD-RSH-CAM band edges of the host in our DFT code (8 atoms): 12 s on 8 vCPUs (AMD EPYC).", "HSE06 single point of a reference in our DFT code, 2 runs (1 to 2 atoms): 14 to 15 s each on 8 vCPUs (AMD EPYC, Intel Xeon).", "r²SCAN single point, with a search for lower states, in our DFT code, 2 runs (48 atoms): 29 to 30 s each on 8 vCPUs (AMD EPYC).", "r²SCAN single point of a reference in our DFT code, 2 runs (1 to 2 atoms): 3 to 4 s each on 8 vCPUs (AMD EPYC)."]}